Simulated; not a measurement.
{"formula": "SrGaTaO5", "space_group": "C2/c", "property": "point defect", "of": {"defect": "Ta on Ga's site"}, "method": {"name": "r²SCAN supercell at one k-point, searched from several starting structures in PBEsol, relaxed in VASP, given its energies by single points in our DFT code, corrected for its size, and set against HSE06's band edges", "program": "VASP 6.6.1 for the supercells' structures, with our DFT code for their energies, our DFT code for the band edges and the permittivity, and pydefect 0.10.1 for the correction", "known_error": "This sort of defect wasn't checked systematically, but donors' levels deeper than 0.1 eV were 0.4 eV from measured ones on average, and anion vacancies' 0.6 eV; formation energies were 0.5 eV off for Schottky and Frenkel pairs, nearly all in halides, and a like calculation of neutral oxygen vacancies was 0.8 eV off. All those tests but the oxygen vacancies' had VASP's energies for the supercells, and not our DFT code's. The cells weren't relaxed again in our DFT code, which would usually change the energies only slightly. A capture's relaxation and emission peak are more sensitive to that."}, "notes": ["Charges from +2 to 0 were calculated, in a supercell of 80 atoms whose images lie 10.5 Å apart. There, at one mean-value k-point, away from Γ, VASP relaxed twelve defect structures with PBEsol, and then, with r²SCAN, the best at each charge that the defect held. A relaxation stops, often at its first step in the second functional, once it is predicted to gain under 4 meV more in the first or 8 meV in the second, and that gain is counted. One that runs out of steps may have up to 50 meV left. The size correction (after Kumagai and Oba) uses a static permittivity of 13 to 38 by axis.", "The remaining notes are on the crystal's structure and ground state.", "In a wide-gap oxide of Ti, V, Nb, Ta, Mo or W, the gap in r²SCAN is typically 0 to 15% below the measured edge of absorption, by our tests."], "caution": "Some of these results are doubtful; see the notes after them.", "structure": {"cell": {"a": 6.912, "b": 9.239, "c": 7.482, "beta": 113.98}, "sites": [["Sr", "4e", 0, 0.3301, 0.25], ["Ga", "4e", 0, 0.6864, 0.25], ["Ta", "4a", 0, 0, 0], ["O", "4e", 0, 0.062, 0.25], ["O", "8f", 0.0961, 0.2008, 0.5999], ["O", "8f", 0.2003, 0.4402, 0.9129]], "relaxed_in": "r²SCAN", "starting_structure": "a calculated one from the Alexandria database"}, "values": {"host_band_gap_eV": 5.22, "stable_charges": [2, 1, 0], "further_charges_may_be_stable": true, "transition_levels": [{"charges": "+2/+1", "above_valence_band_eV": 4.43, "below_conduction_band_eV": 0.79, "kind": "electron localised at the defect"}, {"charges": "+1/0", "above_valence_band_eV": null, "below_conduction_band_eV": null}], "formation_energy_with_fermi_level_at_valence_band_top_eV": {"+2": -6.08, "+1": -1.66, "0": 3.1}, "formation_energy_with_fermi_level_in_mid_gap_eV": -0.86, "growth_for_these_energies": {"favours_the_defect": "most", "chemical_potentials_from_elements_at_0_K_eV": {"Ta": -2.73, "Ga": -0.09}, "in_equilibrium_with": ["solid Sr₂Ta₂O₇ from the Materials Project", "solid GaO from our own calculations", "solid SrTa₂O₆ from the Materials Project"]}, "opposite_growth": {"chemical_potentials_from_elements_at_0_K_eV": {"Ta": -8.68, "Ga": -3.57}, "in_equilibrium_with": ["O₂ gas at 1000 K and 1 bar", "solid Ga₂O₃ from the Materials Project", "solid Sr₂GaTaO₆ from the Materials Project"], "adds_to_formation_energy_eV": 2.47}, "unpaired_electrons": {"+2": 0, "+1": 1, "0": 0}, "capture_of_a_carrier": {"charge_before": 1, "captures": "hole", "zero_phonon_line_eV": 4.43, "relaxation_energy_eV": 1.35, "mean_phonon_energy_meV": 71, "huang_rhys_factor": 18.9, "classical_barrier_to_nonradiative_capture_eV": 1.76, "emission_peak_if_radiative_eV": 3.08, "emission_width_at_300_K_eV": 0.78}}, "ground_state": {"method": "r²SCAN", "program": "our DFT code", "energy_above_hull_meV_per_atom": 0, "magnetic_order": "none"}, "notes_on_the_results": {"notes": ["Aligned by the mean electrostatic potential, HSE06's valence-band top lies 0.74 eV below r²SCAN's, and its conduction-band bottom 0.34 eV above r²SCAN's, whose gap is 4.14 eV with the supercell's settings. These values leave out spin–orbit coupling, which narrows the ground state's gap by 0.05 eV. Unless it is said below, a deep level stays put while those edges move, so its depth changes by that edge's shift.", "The formation energies and levels are from single points in our DFT code with r²SCAN, at the same k-point, on the structures that VASP relaxed: the perfect cell's and the defect's at charges of +2, +1 and 0, and also as the trapped electron distorts it. The elements' energies are our DFT code's too, as the chemical potentials are. The structures, the spins, the orbitals that decide which states count and the relaxation that follows a capture are VASP's. So are r²SCAN's own gap and band edges above, and the energy by which the perfect crystal traps a carrier, which therefore compares only roughly with the energies here.", "At the level (+2/+1) the electron is localised on a single Ta (one with 4 O neighbours). Its energy is taken from the orbital that it fills, in the distorted cell with that orbital empty, since r²SCAN would spread it out, and moves with the conduction-band bottom from r²SCAN to HSE06. The level (+1/0) isn't settled, since if the localised electron comes out too deep, it comes out too near the conduction band. The crossing (+2/0) doesn't depend on that, and lies 4.59 eV above the valence-band top.", "At a charge of +2, it has 4 O at 1.84 to 1.87 Å, where Ga had 4 O at 1.84 Å. At a charge of 0, it has 4 O at 1.88 to 1.93 Å, where Ga had 4 O at 1.84 Å. At a charge of +1 the defect has the localised electron. 72% of its orbital is on one Ta. The Ta's 4 bonds to O, of 1.84 to 1.87 Å, lengthen by 0.06 Å.", "At a charge of +1 the defect can capture a hole from the valence-band top, which frees 4.43 eV. The atoms then move, by 3.9 amu^½ Å in mass-weighted distance, and give 1.35 eV to phonons, so the emission peaks at 3.08 eV. Of that relaxation, 0.42 eV is the correction for the cell's size, mostly for the ions' polarisation beyond it. The motion and its forces are only those within the cell. By the forces that set off that motion, the phonons' mean energy is 71 meV, and so the Huang–Rhys factor is 19. That makes the band 0.73 eV wide at half its height in the cold, and 0.78 eV at 300 K. The two states' parabolas cross 1.8 eV up, which is the classical barrier to capture without light. Any error in HSE06's gap passes into these energies. Stiff modes rule the phonons' mean energy, so the Huang–Rhys factor is a lower bound. This isn't the light of a transition within Ta's own d or f shells, which wasn't calculated. The hole is taken from its band's edge, though by this method it first traps itself in this crystal, by 0.84 eV, which would lower the zero-phonon line by as much. In our tests in GaN, this method's emission peaks were 0.15 to 0.9 eV too low.", "Where Ta has a partly filled d or f shell, its levels are less sure, since r²SCAN misplaces such a shell. No run was made at a negative charge, since the search stops where PBEsol shows no level of the defect's own for more electrons, so such a state isn't ruled out.", "These numbers aren't settled, and are only for information. Counted from the valence-band top, the runs put the level (+1/0) at 4.75 eV.", "O₂ is taken as no richer than at 1000 K and 1 bar, and all else is at 0 K. With the Fermi level less than 3.04 eV above the valence-band top its energy is below zero, so it would form until it had pushed the Fermi level back.", "The charge +1 is stable by only 0.16 eV, which is within this method's error, so it may not be stable at all. Each charge's spin was chosen at a k-point that splits degenerate levels, and in PBEsol unless another came close there, so a higher one may be the true one. Only the nearest neighbours are listed, so longer bonds may be left out. In such a compound of Ta, HSE06's gap may be too wide as well as too narrow, and the levels' depths err with it. The edges' error also passes into the formation energies of charged states, and of those with a shallow or localised carrier."]}, "run_times": {"this_property": ["Our DFT code, r²SCAN single point (16 atoms, 45 k-points): 3 s on 4 vCPUs (AMD EPYC 9R05).", "Our DFT code, HSE06 single point with band energies (16 atoms, 24 k-points, bands at 1 k-point): 41 s on 16 vCPUs (AMD EPYC).", "Our DFT code, r²SCAN single point with band energies (16 atoms, 100 k-points, bands at 4 k-points): 12 s on 4 vCPUs (Intel Xeon 6975P-C).", "Our DFT code, r²SCAN DFPT Γ-point phonons, permittivity and Born charges with their ground state (16 atoms, 45 k-points, further k-points of its own for the field's response): 27 s on 16 vCPUs (AMD EPYC).", "pydefect, finite-size charge corrections, 16 runs: 2 to 4 s each on 4 vCPUs, summing to 44 s.", "Our DFT code, r²SCAN single point, 5 runs (80 atoms, 1 k-point): from 31 s to 1.8 min (spin-polarised, charged cell) on 4 vCPUs (Intel Xeon), summing to 5.8 min.", "Our DFT code, r²SCAN single point with band energies (16 atoms, 100 k-points, bands at 15 k-points): 37 s on 4 vCPUs (Intel Xeon).", "Its runs, timed or not, include those on the perfect crystal, and any on an element, but not those behind its hull of competing phases."]}}